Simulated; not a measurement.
{"series": "Ions by the loss of Cl from WClₙ, in the gas", "what_changes": "the number of Cl ligands, n", "about": "These values are gathered from the members' own records, and the series may have further members that aren't given here. A pair of members is compared in the methods that have both. The methods disagree on it if two put it in opposite orders, each by more than any stated margin, and it's otherwise too close to tell if one is within that margin. Signs are counted likewise. A percentage is null where the mean size is within the margin. Agreement between methods doesn't show that they're right.", "quantities": [{"quantity": "the threshold at 0 K of dissociative attachment, with the electron on what is lost, in eV", "methods_and_checks": ["A threshold is the least energy that an electron has to bring for the parts at rest, with no barrier or resonance calculated, and a negative one means that the step gives out energy. Single points in PySCF, in a triple-zeta basis with diffuse functions (quadruple zeta for CCSD(T)), on ωB97X-D3(BJ) structures, with a shared spin–orbit shift and, unless the value is vertical, zero-point energy. A member may never have been made. Each ion has the lowest form that any start reached. Other isomers weren't searched for, and may lie lower. Thresholds of attachment aren't checked against measurements."], "members": [{"member": "e⁻ + WCl → W + Cl⁻", "note": "The quintet of W lies too close to its septet to be sure of its spin.", "ωB97M-V": 0.7, "PBE0-D3(BJ)": 0.66, "r²SCAN-D4": 0.67, "B2GP-PLYP-D3(BJ)": 0.82, "CCSD(T)": 0.62}, {"member": "e⁻ + WCl2 → WCl + Cl⁻", "note": "The triplet of WCl2 lies too close to its quintet to be sure of its spin.", "ωB97M-V": 0.97, "PBE0-D3(BJ)": 0.97, "r²SCAN-D4": 0.98, "B2GP-PLYP-D3(BJ)": 1.08, "CCSD(T)": 0.96}, {"member": "e⁻ + WCl3 → WCl2 + Cl⁻", "note": "The triplet of WCl2 lies too close to its quintet to be sure of its spin.", "ωB97M-V": 0.87, "PBE0-D3(BJ)": 0.92, "r²SCAN-D4": 0.95, "B2GP-PLYP-D3(BJ)": 0.99, "CCSD(T)": 0.85}, {"member": "e⁻ + WCl4 → WCl3 + Cl⁻", "ωB97M-V": 0.21, "PBE0-D3(BJ)": 0.32, "r²SCAN-D4": 0.45, "B2GP-PLYP-D3(BJ)": 0.4, "CCSD(T)": 0.21}, {"member": "e⁻ + WCl5 → WCl4 + Cl⁻", "ωB97M-V": -0.94, "PBE0-D3(BJ)": -0.74, "r²SCAN-D4": -0.65, "B2GP-PLYP-D3(BJ)": -0.63, "CCSD(T)": -0.79}, {"member": "e⁻ + WCl6 → WCl5 + Cl⁻", "ωB97M-V": -1.73, "PBE0-D3(BJ)": -1.34, "r²SCAN-D4": -1.11, "B2GP-PLYP-D3(BJ)": -1.2, "CCSD(T)": -1.46}], "agreement": {"margin": 0.05, "all methods": {"on_each_member's_sign": {"agree": 6, "disagree": 0}, "on_each_pair's_order": {"agree": 14, "disagree": 0, "too_close_to_tell": 1}}, "PBE0-D3(BJ) against ωB97M-V": {"on_each_member's_sign": {"agree": 6, "disagree": 0}, "on_each_pair's_order": {"agree": 14, "disagree": 0, "too_close_to_tell": 1}, "mean_difference": 0.118, "mean_absolute_difference_as_percent_of_the_mean_size": 14.6, "mean_absolute_difference_in_changes_between_members_as_percent_of_their_mean_size": 14.5}, "r²SCAN-D4 against ωB97M-V": {"on_each_member's_sign": {"agree": 6, "disagree": 0}, "on_each_pair's_order": {"agree": 14, "disagree": 0, "too_close_to_tell": 1}, "mean_difference": 0.202, "mean_absolute_difference_as_percent_of_the_mean_size": 23.4, "mean_absolute_difference_in_changes_between_members_as_percent_of_their_mean_size": 21.9}, "B2GP-PLYP-D3(BJ) against ωB97M-V": {"on_each_member's_sign": {"agree": 6, "disagree": 0}, "on_each_pair's_order": {"agree": 15, "disagree": 0}, "mean_difference": 0.23, "mean_absolute_difference_as_percent_of_the_mean_size": 25.5, "mean_absolute_difference_in_changes_between_members_as_percent_of_their_mean_size": 14.1}, "CCSD(T) against ωB97M-V": {"on_each_member's_sign": {"agree": 6, "disagree": 0}, "on_each_pair's_order": {"agree": 15, "disagree": 0}, "mean_difference": 0.0517, "mean_absolute_difference_as_percent_of_the_mean_size": 9.8, "mean_absolute_difference_in_changes_between_members_as_percent_of_their_mean_size": 11.7}}}, {"quantity": "the threshold at 0 K of dissociative ionisation, in eV", "methods_and_checks": ["A threshold is the least energy that an electron has to bring for the parts at rest, with no barrier or resonance calculated, and a negative one means that the step gives out energy. Single points in PySCF, in a triple-zeta basis with diffuse functions (quadruple zeta for CCSD(T)), on ωB97X-D3(BJ) structures, with a shared spin–orbit shift and, unless the value is vertical, zero-point energy. A member may never have been made. Each ion has the lowest form that any start reached. Other isomers weren't searched for, and may lie lower. The check that follows covers only the members that are marked as within it. On 16 measured thresholds of dissociative ionisation (of halomethanes, three hydrides and three carbonyls), ωB97M-V is off by a mean of 0.25 eV (2.1%), which passes the limit of 3% that was set beforehand, as do its trends."], "members": [{"member": "e⁻ + WCl → W⁺ + Cl + 2 e⁻", "note": "The spin–orbit shift, which is only rough for a transition metal's ions, is 0.26 eV for this value.", "ωB97M-V": 11.86, "PBE0-D3(BJ)": 12.0, "r²SCAN-D4": 12.16, "B2GP-PLYP-D3(BJ)": 11.85, "CCSD(T)": 11.78}, {"member": "e⁻ + WCl2 → WCl⁺ + Cl + 2 e⁻", "note": "The triplet of WCl2 lies too close to its quintet to be sure of its spin.", "ωB97M-V": 12.46, "PBE0-D3(BJ)": 12.47, "r²SCAN-D4": 12.54, "B2GP-PLYP-D3(BJ)": 12.43, "CCSD(T)": 12.39}, {"member": "e⁻ + WCl3 → WCl2⁺ + Cl + 2 e⁻", "ωB97M-V": 12.5, "PBE0-D3(BJ)": 12.45, "r²SCAN-D4": 12.44, "B2GP-PLYP-D3(BJ)": 12.41, "CCSD(T)": 12.35}, {"member": "e⁻ + WCl4 → WCl3⁺ + Cl + 2 e⁻", "note": "The singlet of WCl3⁺ lies too close to its triplet to be sure of its spin.", "ωB97M-V": 12.11, "PBE0-D3(BJ)": 12.07, "r²SCAN-D4": 12.09, "B2GP-PLYP-D3(BJ)": 12.05, "CCSD(T)": 11.99}, {"member": "e⁻ + WCl5 → WCl4⁺ + Cl + 2 e⁻", "ωB97M-V": 10.9, "PBE0-D3(BJ)": 10.88, "r²SCAN-D4": 10.88, "B2GP-PLYP-D3(BJ)": 10.85, "CCSD(T)": 10.86}, {"member": "e⁻ + WCl6 → WCl5⁺ + Cl + 2 e⁻", "ωB97M-V": 10.68, "PBE0-D3(BJ)": 10.72, "r²SCAN-D4": 10.79, "B2GP-PLYP-D3(BJ)": 10.71, "CCSD(T)": 10.68}], "agreement": {"margin": 0.05, "all methods": {"on_each_member's_sign": {"agree": 6, "disagree": 0}, "on_each_pair's_order": {"agree": 13, "disagree": 1, "too_close_to_tell": 1}}, "PBE0-D3(BJ) against ωB97M-V": {"on_each_member's_sign": {"agree": 6, "disagree": 0}, "on_each_pair's_order": {"agree": 14, "disagree": 0, "too_close_to_tell": 1}, "mean_difference": 0.0133, "mean_absolute_difference_as_percent_of_the_mean_size": 0.4, "mean_absolute_difference_in_changes_between_members_as_percent_of_their_mean_size": 8.7}, "r²SCAN-D4 against ωB97M-V": {"on_each_member's_sign": {"agree": 6, "disagree": 0}, "on_each_pair's_order": {"agree": 13, "disagree": 1, "too_close_to_tell": 1}, "mean_difference": 0.065, "mean_absolute_difference_as_percent_of_the_mean_size": 0.8, "mean_absolute_difference_in_changes_between_members_as_percent_of_their_mean_size": 16.3}, "B2GP-PLYP-D3(BJ) against ωB97M-V": {"on_each_member's_sign": {"agree": 6, "disagree": 0}, "on_each_pair's_order": {"agree": 14, "disagree": 0, "too_close_to_tell": 1}, "mean_difference": -0.035, "mean_absolute_difference_as_percent_of_the_mean_size": 0.4, "mean_absolute_difference_in_changes_between_members_as_percent_of_their_mean_size": 5.5}, "CCSD(T) against ωB97M-V": {"on_each_member's_sign": {"agree": 6, "disagree": 0}, "on_each_pair's_order": {"agree": 14, "disagree": 0, "too_close_to_tell": 1}, "mean_difference": -0.0767, "mean_absolute_difference_as_percent_of_the_mean_size": 0.7, "mean_absolute_difference_in_changes_between_members_as_percent_of_their_mean_size": 7.1}}}, {"quantity": "the threshold at 0 K of dissociative attachment, with the electron on what remains, in eV", "methods_and_checks": ["A threshold is the least energy that an electron has to bring for the parts at rest, with no barrier or resonance calculated, and a negative one means that the step gives out energy. Single points in PySCF, in a triple-zeta basis with diffuse functions (quadruple zeta for CCSD(T)), on ωB97X-D3(BJ) structures, with a shared spin–orbit shift and, unless the value is vertical, zero-point energy. A member may never have been made. Each ion has the lowest form that any start reached. Other isomers weren't searched for, and may lie lower. Thresholds of attachment aren't checked against measurements."], "members": [{"member": "e⁻ + WCl → W⁻ + Cl", "ωB97M-V": 3.22, "PBE0-D3(BJ)": 3.42, "r²SCAN-D4": 3.55, "B2GP-PLYP-D3(BJ)": 3.31, "CCSD(T)": 3.04}, {"member": "e⁻ + WCl2 → WCl⁻ + Cl", "note": "The triplet of WCl2 lies too close to its quintet to be sure of its spin.", "ωB97M-V": 2.87, "PBE0-D3(BJ)": 3.14, "r²SCAN-D4": 3.27, "B2GP-PLYP-D3(BJ)": 3.04, "CCSD(T)": 2.81}, {"member": "e⁻ + WCl3 → WCl2⁻ + Cl", "note": "The methods disagree on the spin of WCl2⁻: the sextet is lower in PBE0-D3(BJ) and r²SCAN-D4, by up to 0.41 eV. The relaxed WCl2⁻ is taken as the quartet in every method.", "ωB97M-V": 2.31, "PBE0-D3(BJ)": 2.66, "r²SCAN-D4": 2.87, "B2GP-PLYP-D3(BJ)": 2.47, "CCSD(T)": 2.31}, {"member": "e⁻ + WCl4 → WCl3⁻ + Cl", "ωB97M-V": 1.96, "PBE0-D3(BJ)": 2.06, "r²SCAN-D4": 2.29, "B2GP-PLYP-D3(BJ)": 2.17, "CCSD(T)": 1.88}, {"member": "e⁻ + WCl5 → WCl4⁻ + Cl", "note": "CCSD(T) is unsure, since its triples move it by 0.61 eV for this value.", "ωB97M-V": 0.35, "PBE0-D3(BJ)": 0.66, "r²SCAN-D4": 0.96, "B2GP-PLYP-D3(BJ)": 0.78, "CCSD(T)": 0.47}, {"member": "e⁻ + WCl6 → WCl5⁻ + Cl", "note": "CCSD(T) is unsure, since its triples move it by 0.90 eV for this value.", "ωB97M-V": -1.72, "PBE0-D3(BJ)": -1.12, "r²SCAN-D4": -0.67, "B2GP-PLYP-D3(BJ)": -0.96, "CCSD(T)": -1.39}], "agreement": {"margin": 0.05, "all methods": {"on_each_member's_sign": {"agree": 6, "disagree": 0}, "on_each_pair's_order": {"agree": 15, "disagree": 0}}, "PBE0-D3(BJ) against ωB97M-V": {"on_each_member's_sign": {"agree": 6, "disagree": 0}, "on_each_pair's_order": {"agree": 15, "disagree": 0}, "mean_difference": 0.305, "mean_absolute_difference_as_percent_of_the_mean_size": 14.7, "mean_absolute_difference_in_changes_between_members_as_percent_of_their_mean_size": 9.2}, "r²SCAN-D4 against ωB97M-V": {"on_each_member's_sign": {"agree": 6, "disagree": 0}, "on_each_pair's_order": {"agree": 15, "disagree": 0}, "mean_difference": 0.547, "mean_absolute_difference_as_percent_of_the_mean_size": 26.4, "mean_absolute_difference_in_changes_between_members_as_percent_of_their_mean_size": 14.1}, "B2GP-PLYP-D3(BJ) against ωB97M-V": {"on_each_member's_sign": {"agree": 6, "disagree": 0}, "on_each_pair's_order": {"agree": 15, "disagree": 0}, "mean_difference": 0.303, "mean_absolute_difference_as_percent_of_the_mean_size": 14.6, "mean_absolute_difference_in_changes_between_members_as_percent_of_their_mean_size": 12.9}, "CCSD(T) against ωB97M-V": {"on_each_member's_sign": {"agree": 6, "disagree": 0}, "on_each_pair's_order": {"agree": 15, "disagree": 0}, "mean_difference": 0.0217, "mean_absolute_difference_as_percent_of_the_mean_size": 6.2, "mean_absolute_difference_in_changes_between_members_as_percent_of_their_mean_size": 9.8}}}]}